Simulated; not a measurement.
{"formula": "YRhAu2", "space_group": "P4/mmm", "property": "band gap", "method": {"name": "HSE06, without phonons or spin–orbit coupling, but for the values that name the coupling", "program": "dft", "known_error": "In our tests HSE06 closed several narrow gaps, of up to 0.3 eV, and an optical one of 0.75 eV. A zero can also be false where the real crystal has a lower symmetry."}, "structure": {"cell": {"a": 4.081, "c": 4.349}, "sites": [["Y", "1a", 0, 0, 0], ["Rh", "1c", 0.5, 0.5, 0], ["Au", "2e", 0, 0.5, 0.5]], "relaxed_in": "r²SCAN", "starting_structure": "a calculated one from the Alexandria database"}, "values": {"band_gap_eV": 0.0, "band_gap_with_spin_orbit_eV": 0.0}, "ground_state": {"method": "r²SCAN", "program": "dft", "energy_above_hull_meV_per_atom": 0, "band_gap_eV": 0.0, "band_gap_with_spin_orbit_eV": 0.0, "magnetic_order": "none"}, "notes_on_the_results": {"notes": ["When HSE06 is made self-consistent with spin–orbit coupling, there is still no gap."]}, "run_times": {"this_property": ["HSE06 single point with band energies (4 atoms, 216 k-points, bands at 3 k-points): 37 s on 16 vCPUs (AMD EPYC).", "r²SCAN+SOC single point with band energies (4 atoms, 360 k-points, with a search for the band edges over many further k-points): 9 s on 16 vCPUs (AMD EPYC).", "HSE06+SOC single point with band energies (4 atoms, 216 k-points, bands at 3 k-points): 2.4 min on 16 vCPUs (AMD EPYC).", "Together these used 51 vCPU-minutes."]}}